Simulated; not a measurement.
{"series": "Core levels after a step on hydroxylated hexagonal La₂O₃(0001), with 10.0 OH per nm²: first M(NEtMe)₄ binds at O–H and loses NEtMe as HNEtMe; and in this step the grafted group loses NEtMe as HNEtMe to another O–H", "what_changes": "the central atom M", "about": "These values are gathered from the members' own records, and the series may have further members that aren't given here. A pair of members is compared in the methods that have both. The methods disagree on it if two put it in opposite orders, each by more than any stated margin, and it's otherwise too close to tell if one is within that margin. Signs are counted likewise. A percentage is null where the mean size is within the margin. Agreement between methods doesn't show that they're right.", "quantities": [{"quantity": "N 1s binding energy from the clean face's vacuum level, in eV", "methods_and_checks": ["Plane-wave PAW DFT in VASP 6.6.1, as the difference of total energies with and without a core hole, corrected on a surface for the hole's periodic images. Each functional takes the same structure, which r²SCAN+rVV10 in our DFT code relaxed, mostly from a learned potential's proposal. Each element's binding energies are tied to one measured line, so the functionals' agreement on their size shows little, and it's their changes between members that test them. The runs have a frozen core, and on our test molecules r²SCAN's 2p shifts of Al, Si, P and S were on average 6 to 7% larger than all-electron PySCF's, by up to 0.6 eV, and some metals' were off by as large a share or more. A small shift whose initial- and final-state parts nearly cancel can be off by a larger one. A member with unlike atoms of an element gives the sort that its note names. Unless the quantity names an element, that atom can be of another element from one member to the next, as the one that binds comes first. Outside metals each face has its own zero, its vacuum level, so a change of binding energy between faces includes that of their potentials, and spectra wouldn't show it as it stands. Members can differ in their site and coverage, and their own records have the known errors."], "members": [{"member": "Hf", "note": "1s of N in C6H16HfN2, bonded to 2 C and Hf; its own record has a doubt; its sort is unchecked against measurements. Its energy was slow to settle, as La₂O₃'s is without a hole too.", "r²SCAN": 400.97, "HSE06": 401.02, "PBEsol": 401.09}, {"member": "Zr", "note": "1s of N in C6H16N2Zr, bonded to 2 C and Zr; its own record has a doubt; its sort is unchecked against measurements. Its energy was slow to settle, as La₂O₃'s is without a hole too.", "r²SCAN": 400.77, "HSE06": 400.82, "PBEsol": 400.93}], "agreement": {"margin": 0.1, "all methods": {"on_each_member's_sign": {"agree": 2, "disagree": 0}, "on_each_pair's_order": {"agree": 1, "disagree": 0}}, "HSE06 against r²SCAN": {"on_each_member's_sign": {"agree": 2, "disagree": 0}, "on_each_pair's_order": {"agree": 1, "disagree": 0}, "mean_difference": 0.05, "mean_absolute_difference_as_percent_of_the_mean_size": 0.0, "mean_absolute_difference_in_changes_between_members_as_percent_of_their_mean_size": 0.0}, "PBEsol against r²SCAN": {"on_each_member's_sign": {"agree": 2, "disagree": 0}, "on_each_pair's_order": {"agree": 1, "disagree": 0}, "mean_difference": 0.14, "mean_absolute_difference_as_percent_of_the_mean_size": 0.0, "mean_absolute_difference_in_changes_between_members_as_percent_of_their_mean_size": 20.0}}}, {"quantity": "C 1s binding energy from the clean face's vacuum level, in eV", "methods_and_checks": ["Plane-wave PAW DFT in VASP 6.6.1, as the difference of total energies with and without a core hole, corrected on a surface for the hole's periodic images. Each functional takes the same structure, which r²SCAN+rVV10 in our DFT code relaxed, mostly from a learned potential's proposal. Each element's binding energies are tied to one measured line, so the functionals' agreement on their size shows little, and it's their changes between members that test them. The runs have a frozen core, and on our test molecules r²SCAN's 2p shifts of Al, Si, P and S were on average 6 to 7% larger than all-electron PySCF's, by up to 0.6 eV, and some metals' were off by as large a share or more. A small shift whose initial- and final-state parts nearly cancel can be off by a larger one. A member with unlike atoms of an element gives the sort that its note names. Unless the quantity names an element, that atom can be of another element from one member to the next, as the one that binds comes first. Outside metals each face has its own zero, its vacuum level, so a change of binding energy between faces includes that of their potentials, and spectra wouldn't show it as it stands. Members can differ in their site and coverage, and their own records have the known errors."], "members": [{"member": "Hf", "note": "1s of C in C6H16HfN2, bonded to 3 H and N; its own record has a doubt; its sort is unchecked against measurements. Its energy was slow to settle, as La₂O₃'s is without a hole too.", "r²SCAN": 289.05, "HSE06": 289.09, "PBEsol": 288.97}, {"member": "Zr", "note": "1s of C in C6H16N2Zr, bonded to 3 H and N; its own record has a doubt; its sort is unchecked against measurements. Its energy was slow to settle, as La₂O₃'s is without a hole too.", "r²SCAN": 289.03, "HSE06": 289.07, "PBEsol": 288.97}], "agreement": {"margin": 0.1, "all methods": {"on_each_member's_sign": {"agree": 2, "disagree": 0}, "on_each_pair's_order": {"agree": 0, "disagree": 0, "too_close_to_tell": 1}}, "HSE06 against r²SCAN": {"on_each_member's_sign": {"agree": 2, "disagree": 0}, "on_each_pair's_order": {"agree": 0, "disagree": 0, "too_close_to_tell": 1}, "mean_difference": 0.04, "mean_absolute_difference_as_percent_of_the_mean_size": 0.0, "mean_absolute_difference_in_changes_between_members_as_percent_of_their_mean_size": null}, "PBEsol against r²SCAN": {"on_each_member's_sign": {"agree": 2, "disagree": 0}, "on_each_pair's_order": {"agree": 0, "disagree": 0, "too_close_to_tell": 1}, "mean_difference": -0.07, "mean_absolute_difference_as_percent_of_the_mean_size": 0.0, "mean_absolute_difference_in_changes_between_members_as_percent_of_their_mean_size": null}}}, {"quantity": "shift from the substrate's own line, of a surface atom that the species has changed, in eV", "methods_and_checks": ["Plane-wave PAW DFT in VASP 6.6.1, as the difference of total energies with and without a core hole, corrected on a surface for the hole's periodic images. Each functional takes the same structure, which r²SCAN+rVV10 in our DFT code relaxed, mostly from a learned potential's proposal. Each element's binding energies are tied to one measured line, so the functionals' agreement on their size shows little, and it's their changes between members that test them. The runs have a frozen core, and on our test molecules r²SCAN's 2p shifts of Al, Si, P and S were on average 6 to 7% larger than all-electron PySCF's, by up to 0.6 eV, and some metals' were off by as large a share or more. A small shift whose initial- and final-state parts nearly cancel can be off by a larger one. A member with unlike atoms of an element gives the sort that its note names. Unless the quantity names an element, that atom can be of another element from one member to the next, as the one that binds comes first. Outside metals each face has its own zero, its vacuum level, so a change of binding energy between faces includes that of their potentials, and spectra wouldn't show it as it stands. Members can differ in their site and coverage, and their own records have the known errors."], "members": [{"member": "Hf", "note": "1s of surface O bonded to 2 La, and to Hf of the species; its own record has a doubt; its sort is unchecked against measurements. Its energy was slow to settle, as La₂O₃'s is without a hole too.", "r²SCAN": 0.44, "HSE06": 0.47, "PBEsol": 0.35}, {"member": "Zr", "note": "1s of surface O bonded to 2 La, and to Zr of the species; its own record has a doubt; its sort is unchecked against measurements. Its energy was slow to settle, as La₂O₃'s is without a hole too.", "r²SCAN": 0.35, "HSE06": 0.38, "PBEsol": 0.28}], "agreement": {"margin": 0.1, "all methods": {"on_each_member's_sign": {"agree": 2, "disagree": 0}, "on_each_pair's_order": {"agree": 0, "disagree": 0, "too_close_to_tell": 1}}, "HSE06 against r²SCAN": {"on_each_member's_sign": {"agree": 2, "disagree": 0}, "on_each_pair's_order": {"agree": 0, "disagree": 0, "too_close_to_tell": 1}, "mean_difference": 0.03, "mean_absolute_difference_as_percent_of_the_mean_size": 7.6, "mean_absolute_difference_in_changes_between_members_as_percent_of_their_mean_size": null}, "PBEsol against r²SCAN": {"on_each_member's_sign": {"agree": 2, "disagree": 0}, "on_each_pair's_order": {"agree": 0, "disagree": 0, "too_close_to_tell": 1}, "mean_difference": -0.08, "mean_absolute_difference_as_percent_of_the_mean_size": 20.3, "mean_absolute_difference_in_changes_between_members_as_percent_of_their_mean_size": null}}}]}